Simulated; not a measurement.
{"formula": "Pd3Ag2As2", "space_group": "C2/m", "property": "core-level shift in X-ray photoemission", "of": {"line": "As 3d", "reference": "arsenic, in space group 166"}, "method": {"name": "r²SCAN without spin–orbit coupling, with a core electron lifted to the Fermi level on one atom in a supercell of 42 atoms, and the valence electrons relaxed (ΔSCF). Our own script subtracts the reference crystal's result", "program": "VASP 6.6.1", "known_error": "In our tests on 43 lines of metals it missed the measured shifts by 0.3 eV on average, and Pd's and Pt's in intermetallics were about 0.6 too high."}, "notes": ["A positive shift is a higher binding energy than the reference's. The initial-state part is from the level's depth in the ground state, and the screening part is positive where the hole is screened less well than in the reference. Satellites, vibrations and surfaces are left out.", "The level's depth is from the crystal's own cell, and the screening part from two runs of the supercell with the same settings, with the hole and without. There the hole's atom is a species of its own, and the others may have softer PAW files.", "The reference was calculated at its measured structure."], "caution": "Some of these results are doubtful; see the notes after them.", "structure": {"cell": {"a": 11.727, "b": 3.169, "c": 7.022, "beta": 114.47}, "sites": [["Pd", "2a", 0, 0, 0], ["Pd", "4i", 0.1349, 0, 0.4421], ["Ag", "4i", 0.4129, 0, 0.2643], ["As", "4i", 0.3165, 0, 0.7965]], "relaxed_in": "r²SCAN", "starting_structure": "a calculated one from the Alexandria database"}, "values": {"binding_energy_from_the_fermi_level_eV": 41.0, "binding_energy_shift_eV": -0.7, "initial_state_part_eV": -0.28, "screening_part_eV": -0.42, "counted_from": "the Fermi level", "reference_counted_from": "the Fermi level"}, "ground_state": {"method": "r²SCAN", "program": "our DFT code", "energy_above_hull_meV_per_atom": 66, "magnetic_order": "none"}, "notes_on_the_results": {"notes": ["In the supercell of the reference, arsenic, the hole raises the Fermi level by 0.2 eV, so these energies may all be too low by up to that much."]}, "run_times": {"this_property": ["VASP, r²SCAN ground state with its core levels, 2 runs: 33 s (2 atoms, 5,488 k-points) and 2.6 min (7 atoms, 756 k-points) on 16 vCPUs (AMD EPYC).", "VASP, r²SCAN ΔSCF core-level binding energy from a ground state and a core-hole run, 2 runs: 2.6 min (32 atoms, 28 k-points) and 9.4 min (42 atoms, 45 k-points) on 16 vCPUs (AMD EPYC).", "Together these used 4.0 vCPU-hours.", "Its runs, timed or not, include those on its reference."]}}